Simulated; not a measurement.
{"formula": "Pb2ZrTiO6", "space_group": "R3m", "property": "point defect", "of": {"defect": "Ru on Ti's site"}, "method": {"name": "DD-RSH-CAM supercell at one k-point, with the atoms relaxed from where r²SCAN left them after a search in PBEsol, and corrected for its size, with r²SCAN's changes of energy in a larger supercell of 130 atoms", "program": "VASP 6.6.1, with our DFT code for the band gap and the permittivities, and pydefect 0.10.1 for the correction", "known_error": "Only four levels of V to Ni in semiconductors were checked, which were 0.5 eV from measured ones on average and up to 1.2; those tests had no larger supercell, no relaxation in the hybrid and no 4d or 5d guest. This method failed a later check on impurities of many sorts, though it would have passed without the cases in Ge. It missed 6 of 24 measured levels, and we allowed at most a fifth. With each missed one put at a band edge, it was off by 19% of the gap on average, and a guess of mid-gap by 28%. That leaves out 82 more, which it hadn't settled or hadn't been run for. Of the 17 in hosts other than Ge it missed 3, and was off by 14%, against that guess's 25%."}, "notes": ["Charges from +4 to −4 were calculated, in a supercell of 60 atoms whose images lie 10.0 Å apart. There, at one mean-value k-point, away from Γ, VASP relaxed 52 defect structures with PBEsol, and then, with r²SCAN, the best at each charge that the defect held. A relaxation stops, often at its first step in the second functional, once it is predicted to gain under 4 meV more in the first or 8 meV in the second, and that gain is counted. One that runs out of steps may have up to 50 meV left. The size correction (after Kumagai and Oba) uses a static permittivity of 30 to 171 by axis.", "The remaining notes are on the crystal's structure and ground state.", "In a wide-gap oxide of Ti, V, Nb, Ta, Mo or W, the gap in r²SCAN is typically 0 to 15% below the measured edge of absorption, by our tests."], "caution": "Some of these results are doubtful; see the notes after them.", "structure": {"cell": {"a": 5.735, "c": 14.245}, "sites": [["Pb", "3a", 0, 0, 0], ["Pb", "3a", 0, 0, 0.4975], ["Zr", "3a", 0, 0, 0.7296], ["Ti", "3a", 0, 0, 0.2297], ["O", "9b", 0.1667, 0.8333, 0.2936], ["O", "9b", 0.1768, 0.8232, 0.7987]], "relaxed_in": "r²SCAN", "starting_structure": "a calculated one from the Materials Project"}, "values": {"stable_charges": null, "transition_levels": null}, "ground_state": {"method": "r²SCAN", "program": "our DFT code", "energy_above_hull_meV_per_atom": 31, "magnetic_order": "none"}, "notes_on_the_results": {"notes": ["VASP then relaxed the perfect cell and nine of the defect's structures in DD-RSH-CAM, on the same lattice. The perfect cell's atoms moved by up to 0.05 Å, which gained 0.11 eV, and the defect's structures were given the same moves beforehand. The valence-band top is the perfect cell's highest level, moved by r²SCAN's step from its k-point to the true top. The gap of 4.36 eV is DD-RSH-CAM's by our DFT code on r²SCAN's structure, less the 0.01 eV by which relaxing narrowed it at the cell's k-point. These values leave out spin–orbit coupling, which narrows the ground state's gap by 0.04 eV. DD-RSH-CAM's share of exact exchange falls from 100% at short range to 16% at long range, which is the inverse of the crystal's electronic permittivity, and is half way between at 0.3 Å. Where a band edge is made of d levels whose shell isn't full, DD-RSH-CAM's gap can be far too wide: by 1 to 3 eV in the monoxides from MnO to NiO (Liu et al., 2020, J. Phys.: Condens. Matter 32, 015502). In our tests it is 0.7 eV too wide in TiO₂, whose shell is empty, and in LiCoO₂, whose cobalt has no moment, it is 6.5 eV where HSE06 gives 4.2.", "With r²SCAN, VASP also relaxed the states that are stable or nearly so in a larger supercell, of 130 atoms whose images lie 12.8 Å apart, and corrected them likewise. That changed their energies by +0.23 eV at +4, +0.13 eV at +3, +0.08 eV at +2, +0.01 eV at +1, +0.02 eV at 0, −0.05 eV at −1 and −0.07 eV at −2. DD-RSH-CAM wasn't run in that cell, and its energies at those charges are given the same changes.", "Its levels in DD-RSH-CAM aren't settled, since at a charge of +3 a carrier has a wide orbital, which in so small a cell gains up to 0.3 eV too much by exchange with itself.", "Counting from the valence-band top, the study from r²SCAN's energies, in HSE06's gap of 3.9 eV, has (+4/+3) at 0.32 eV; (+3/+2) at 0.42 eV; (+2/+1) at 0.44 eV; (+1/0) at 1.85 eV; (0/−1) at 2.29 eV; (−1/−2) at 2.77 eV. That puts (+4/+3) 3.56 eV, (+3/+2) 3.47 eV, (+2/+1) 3.44 eV, (+1/0) 2.03 eV, (0/−1) 1.60 eV and (−1/−2) 1.12 eV below HSE06's conduction-band bottom.", "These further numbers aren't settled. By DD-RSH-CAM's own states, at +4, +3, +2, +1, 0, −1, −2, −3 and −4, (+3/+2) lies 0.08 eV above the valence-band top, (+2/+1) lies 0.27 eV above the valence-band top, (+1/0) lies 1.60 eV above the valence-band top, (0/−1) lies 2.12 eV above the valence-band top and (−1/−2) lies 1.39 eV below the conduction-band bottom. The energy of so spread a hole depends on the cell. At its one k-point, the perfect crystal's highest filled level lies 0.29 eV below the valence-band top, and the hole gains up to 0.32 eV by exchange with itself.", "The functionals r²SCAN and HSE06 agree that this defect can turn positive (a donor level) or negative (an acceptor level), but not on its charges: in r²SCAN it is stable at a charge of +4, +3, +2, +1, 0, −1 and −2; in HSE06 at +2, +1, 0, −1 and −2. A level counts here however deep it is, and needn't dope the crystal. The defect has no settled list of charges in DD-RSH-CAM. Of the levels that can be compared, (+1/0) differs most: r²SCAN and HSE06 put it 48% and 38% of the way up their gaps, and differ by 10% of the gap. Levels that aren't settled in DD-RSH-CAM are left out of this comparison, and the functionals may differ more on those. These results aren't independent: each hybrid starts from r²SCAN's structures and spins and tries no other charge, and r²SCAN takes HSE06's band edges.", "The remaining notes are on the crystal's structure and ground state.", "Another structure of this formula, one from the Materials Project in space group P4mm, lies 10 meV per atom below the crystal."]}, "run_times": {"this_property": ["Our DFT code, r²SCAN DFPT permittivity and Born charges with their ground state (10 atoms, 4×4×4 k-mesh, further k-points of its own for the field's response): 16 s on 4 vCPUs (AMD EPYC).", "Our DFT code, RPA@r²SCAN dielectric matrix at one q-point with its ground state (10 atoms, 4 k-points, 1,214 empty bands, 150 eV screening cutoff): 10 s on 16 vCPUs (AMD EPYC).", "Our DFT code, DD-RSH-CAM single point (10 atoms, 50 k-points): 21 s on 16 vCPUs (AMD EPYC).", "Our DFT code, DD-RSH-CAM's screened stand-in single point with band energies (10 atoms, 50 k-points, bands at 3 k-points): 44 s on 16 vCPUs (AMD EPYC).", "Our DFT code, r²SCAN single point (10 atoms, 4×4×4 k-mesh): 6 s on 4 vCPUs (AMD EPYC).", "Our DFT code, HSE06 single point with band energies (10 atoms, 50 k-points, bands at 3 k-points): 34 s on 16 vCPUs (AMD EPYC).", "Our DFT code, r²SCAN single point with band energies (10 atoms, 5×5×5 k-mesh, bands at 4 k-points): 7 s on 4 vCPUs (AMD EPYC).", "Our DFT code, r²SCAN DFPT Γ-point phonons, permittivity and Born charges with their ground state (10 atoms, 4×4×4 k-mesh, further k-points of its own for the field's response): 17 s on 16 vCPUs (AMD EPYC).", "Our DFT code, r²SCAN DFPT Γ-point phonons with their ground state (10 atoms, 320 k-points): 36 s on 16 vCPUs (AMD EPYC).", "pydefect, finite-size charge corrections, 65 runs: 2 to 4 s each on 4 vCPUs, summing to 2.7 min.", "Its runs, timed or not, include those on the perfect crystal, and the semilocal search for the defect's structures."]}}